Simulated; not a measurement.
{"formula": "Ba5SrO6", "space_group": "C2/m", "property": "point defect", "of": {"defect": "interstitial H"}, "method": {"name": "HSE06 supercell at one k-point, with the atoms held where r²SCAN left them after a search in PBEsol, and corrected for its size", "program": "VASP 6.6.1, with our DFT code for the band gap and the permittivities, and pydefect 0.10.1 for the correction", "known_error": "Hydrogen's levels were 0.09 eV from measured ones on average in eight semiconductors, though in wide gaps it came out deep where a shallow state is also seen."}, "notes": ["Charges from +1 to −1 were calculated, in a supercell of 48 atoms whose images lie 10.3 Å apart. There, at one mean-value k-point, away from Γ, VASP relaxed twelve defect structures with PBEsol, and then, with r²SCAN, the best at each charge that the defect held. A relaxation stops, often at its first step in the second functional, once it is predicted to gain under 4 meV more in the first or 8 meV in the second, and that gain is counted. One that runs out of steps may have up to 50 meV left. The size correction (after Kumagai and Oba) uses a static permittivity of 47 to 50 by axis.", "Only its likeliest places were calculated, so a lower one may have been missed. Only the nearest neighbours are listed, so longer bonds may be left out.", "The remaining notes are on the crystal's structure and ground state.", "The gap in r²SCAN is typically 20 to 30% too narrow, by our tests."], "caution": "Some of these results are doubtful; see the notes after them.", "values": {"host_band_gap_eV": 3.48, "stable_charges": [1, -1], "transition_levels": [{"charges": "+1/-1", "above_valence_band_eV": 2.82, "below_conduction_band_eV": 0.66}]}, "structure": {"cell": {"a": 6.717, "b": 11.636, "c": 6.706, "beta": 109.49}, "sites": [["Ba", "2a", 0, 0, 0], ["Ba", "4g", 0, 0.3355, 0], ["Ba", "4h", 0, 0.1672, 0.5], ["Sr", "2d", 0, 0.5, 0.5], ["O", "4i", 0.2611, 0, 0.7452], ["O", "8j", 0.2415, 0.3398, 0.7439]], "relaxed_in": "r²SCAN", "starting_structure": "a calculated one from the Alexandria database"}, "ground_state": {"method": "r²SCAN", "program": "our DFT code", "energy_above_hull_meV_per_atom": 13, "magnetic_order": "none"}, "notes_on_the_results": {"notes": ["VASP then ran HSE06 on three of the defect's structures and on the perfect cell, with the atoms held. Those are the states that were stable in r²SCAN or might become so, and the hybrid hasn't tested any other charge. The valence-band top is the perfect cell's highest level, moved by r²SCAN's step from its k-point to the true top, and the gap of 3.5 eV is HSE06's by our DFT code.", "As the Fermi level rises through the gap, the defect's charge goes from +1 to −1. (+1/−1) lies 2.82 eV above the valence-band top and 0.66 eV below the conduction-band bottom. It takes more than one electron at once (negative U), and there the charge 0 lies 0.65 eV higher by a hydrogen-like estimate.", "Counting from the valence-band top, the study from r²SCAN's energies, in the same gap, has (+1/−1) at 2.75 eV.", "At a charge of +1, it has 1 O at 0.95 Å. At a charge of −1, it has 4 Ba at 2.33 to 2.37 Å and 4 O at 2.66 Å.", "HSE06 often makes so wide a gap too narrow, by a few tenths of an eV or, in the widest, by over 2 eV, so levels may lie further from one edge or both than is given, and one just inside the true gap may be missed."]}, "run_times": {"this_property": ["Our DFT code, r²SCAN single point (12 atoms, 36 k-points): 8 s on 4 vCPUs (Intel Xeon 6975P-C).", "Our DFT code, HSE06 single point with band energies (12 atoms, 36 k-points, bands at 1 k-point): 40 s on 16 vCPUs (AMD EPYC).", "Our DFT code, r²SCAN single point with band energies (12 atoms, 100 k-points, bands at 4 k-points): 15 s on 4 vCPUs (Intel Xeon Platinum 8124M).", "Our DFT code, r²SCAN DFPT Γ-point phonons, permittivity and Born charges with their ground state (12 atoms, 4×4×4 k-mesh, further k-points of its own for the field's response): 95 s on 4 vCPUs (Intel Xeon 6975P-C).", "pydefect, finite-size charge corrections, 17 runs: 2 s each on 4 vCPUs (AMD EPYC), summing to 34 s.", "Its runs, timed or not, include those on the perfect crystal, and the semilocal search for the defect's structures."]}}